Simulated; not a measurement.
{"formula": "Cd0.875V0.125S", "space_group": "P6_3mc", "property": "random alloy", "of": {"alloy": "Cd1-xVxS", "x": 0.125}, "method": {"name": "r²SCAN+rVV10 on a special quasirandom cell of 64 atoms, at 0 K and without the entropy of mixing", "program": "The DFT code, and icet 4.0 for the arrangement", "known_error": "We have no test on such alloys, and in our tests on eight alloys of two metals, the mixing energy missed the measured or fitted one by 17 meV per atom on average, and by 48 in Cu–Au."}, "notes": ["The cell's spins were started in the ferromagnetic order that was found for VS. No other start was tried, so a lower state may exist, and a real alloy's spins may be disordered. The mixing energy is taken from each end member's own lowest state, which for CdS has no moments.", "In our tests on metals, r²SCAN made strong magnets' moments 14% too large on average, and gave moments to many that have no magnetic order, which can also shift a mixing energy.", "Without a U, r²SCAN's gap in a compound with moments on an open d shell can be several times too narrow, or missing.", "The cell holds only 4 V atoms, so it is a rough stand-in for a random alloy.", "The distances are means over each shared site's 4 nearest atoms.", "The formation energy is relative to hcp Cd, bcc V and orthorhombic S₈."], "caution": "Some of these results are doubtful; see the notes after them.", "values": {"mixing_energy_meV_per_atom": 21.4, "interaction_parameter_eV_per_shared_site": 0.391, "formation_energy_eV_per_atom": -0.775, "net_spin_moment_μB_per_atom": 0.19, "mean_sizes_of_spin_moments_in_atomic_spheres_μB": {"V": 2.28}, "density_g_per_cm3": 4.63, "volume_Å3_per_atom": 24.54, "volume_above_vegards_law_percent": 0.5, "mean_nearest_neighbour_distances_Å": {"Cd–S": 2.54, "V–S": 2.41}}, "structure": {"cell": {"a": 4.119, "c": 6.681}, "sites": [[{"Cd": 0.875, "V": 0.125}, "2b", "1/3", "2/3", 0], ["S", "2b", "1/3", "2/3", 0.3775]], "relaxed_in": "r²SCAN+rVV10", "starting_structure": "one between the relaxed CdS and VS, both begun in the structure of CdS, which is a measured one from the Crystallography Open Database"}, "ground_state": {"method": "r²SCAN+rVV10", "program": "dft", "energy_above_hull_meV_per_atom": 80}, "notes_on_the_results": {"notes": ["The cell has no gap in r²SCAN+rVV10, so HSE06 wasn't run.", "By a learned potential, VS would distort in this structure and gain 132 meV per atom. Its energy and volume leave that out, while the alloy's cell was free to distort, so the mixing energy may be too low, and the departure from Vegard's law may be the distortion's.", "Among measured and predicted phases the hull is of CdS (P6_3mc) and VS (P6_3/mmc), and lies 59 meV per atom below the end members in this structure, from which the mixing energy is taken.", "The mixing energy takes the end members on the cell's own k-points, and would be 21.4 meV per atom with them on their usual meshes. In our tests on small cells of metals, the k-points left errors of up to 4 meV per atom in the mixing energy.", "The structure is the supercell's average, in CdS's symmetry, and the atoms lie up to 0.26 Å from its sites. A learned potential took the relaxation's first steps, and DFT finished it."]}, "run_times": {"this_property": ["r²SCAN+rVV10 single point, 2 runs (4 atoms): 6 s (144 k-points, spin-polarised) and 7 s (486 k-points) on 4 vCPUs (AMD EPYC).", "r²SCAN+rVV10 relaxation (4 atoms, 144 k-points, 5 steps): 4 s on 4 vCPUs (AMD EPYC 9R45).", "r²SCAN+rVV10 single point with band energies, 2 runs (4 atoms, 144 k-points): 6 s (bands at 3 k-points) and 7 s (bands at 64 k-points) on 4 vCPUs (AMD EPYC).", "The learned potential PET-OMat, first guess at the structure, which DFT may not use (4 atoms): 10 s on 4 vCPUs (AMD EPYC).", "r²SCAN+rVV10 single point, 15 runs: from 6 s (4 atoms, 144 k-points, spin-polarised) to 23 s (4 atoms, 1,024 k-points, spin-polarised) on 4 vCPUs (AMD EPYC), summing to 3.0 min.", "r²SCAN+rVV10 single point, 7 runs (spin-polarised): from 5 s (8 atoms, 300 k-points, light settings) to 6.8 min (64 atoms, 4×4×4 k-mesh) on 16 vCPUs (AMD EPYC), summing to 8.0 min.", "r²SCAN+rVV10 relaxation, 3 runs (4 atoms, spin-polarised): from 7 s (196 k-points, 2 steps) to 21 s (600 k-points, 7 steps) on 4 vCPUs (AMD EPYC), summing to 45 s.", "r²SCAN+rVV10 relaxation, 5 runs (spin-polarised): from 10 s (8 atoms, 300 k-points, 6 steps) to 11 min (64 atoms, 3×3×3 k-mesh, 6 steps) on 16 vCPUs (AMD EPYC), summing to 12 min.", "r²SCAN+rVV10 single point with band energies, 3 runs (4 atoms, 3,000 k-points, spin-polarised): from 10 s (bands at 23 k-points) to 14 s (bands at 218 k-points) on 16 vCPUs (AMD EPYC), summing to 35 s.", "The learned potential PET-OMat, relaxations of the shaken end members, with the choice of their supercell (64 atoms): 78 s on 4 vCPUs (AMD EPYC).", "icet and the learned potential PET-OMat, search for a special quasirandom structure, and its relaxation to start DFT from (64 atoms): 26 s on 4 vCPUs (AMD EPYC).", "Together these used 5.8 vCPU-hours.", "Its runs, timed or not, include those on its pure end members."]}}